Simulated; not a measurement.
{"formula": "C14H19NO2", "space_group": "P2_1", "property": "relaxed structure and formation energy", "method": {"name": "r²SCAN+rVV10", "program": "dft", "known_error": "On molecular and organic crystals with hydrogen in our tests, none with a Hubbard U, it put 14 formation energies 0.1 eV per atom below their measured enthalpies, and made volumes 5% too small, on average. Its competing phases and elements may have used any of our builds. Put on one zero, their energies agreed within 0.13 meV per atom in nine of ten, but about one magnetic run in fifty ended in another state."}, "notes": ["The hull is built from a list of measured and predicted phases of these elements, in the same method. Most of those were relaxed by a learned potential and then loosely by DFT, which in a few left the potential's cell as it was.", "The formation energy leaves out zero-point energy, which matters with so much hydrogen.", "The cohesive energy is relative to free atoms, and not to free molecules.", "An organic compound can lie far above the hull and still keep, since its bonds change only over high barriers.", "The groups are judged by their atoms' distances, and leave out bonds to metals.", "A label such as C1 counts that element's sites, in the structure's order.", "The formation energy is relative to graphite, H₂ molecules, O₂ molecules and N₂ molecules.", "Our list of phases has no other structure of this formula, so none was compared.", "In a crystal of molecules, the gap in r²SCAN+rVV10 was typically 35 to 45% narrower than by G₀W₀ in our tests."], "structure": {"cell": {"a": 6.187, "b": 11.095, "c": 8.376, "beta": 89.7}, "sites": [["C", "2a", 0.0443, 0, 0.1249], ["C", "2a", 0.0461, 0.8476, 0.3561], ["C", "2a", 0.027, 0.3091, 0.3037], ["C", "2a", 0.0614, 0.9304, 0.6369], ["C", "2a", 0.0894, 0.4283, 0.7538], ["C", "2a", 0.1243, 0.5199, 0.3681], ["C", "2a", 0.1835, 0.9089, 0.4819], ["C", "2a", 0.1739, 0.2511, 0.4244], ["C", "2a", 0.226, 0.3288, 0.8379], ["C", "2a", 0.2327, 0.5146, 0.6658], ["C", "2a", 0.2461, 0.5504, 0.5125], ["C", "2a", 0.2825, 0.2412, 0.7024], ["C", "2a", 0.4224, 0.3694, 0.9318], ["C", "2a", 0.4637, 0.764, 0.9873], ["H", "2a", 0.0599, 0.5534, 0.9527], ["H", "2a", 0.1087, 0.7482, 0.7185], ["H", "2a", 0.1184, 0.3189, 0.1929], ["H", "2a", 0.1354, 0.9382, 0.0486], ["H", "2a", 0.1574, 0.0606, 0.1843], ["H", "2a", 0.1518, 0.7934, 0.2785], ["H", "2a", 0.1129, 0.2834, 0.9197], ["H", "2a", 0.1719, 0.9649, 0.7277], ["H", "2a", 0.2485, 0.993, 0.4333], ["H", "2a", 0.2793, 0.1471, 0.7407], ["H", "2a", 0.3222, 0.8516, 0.5102], ["H", "2a", 0.3478, 0.5598, 0.7436], ["H", "2a", 0.326, 0.7957, 0.9177], ["H", "2a", 0.3717, 0.6162, 0.4871], ["H", "2a", 0.3738, 0.4366, 0.021], ["H", "2a", 0.4026, 0.6988, 0.0743], ["H", "2a", 0.443, 0.2591, 0.6526], ["H", "2a", 0.4287, 0.2174, 0.0962], ["H", "2a", 0.4647, 0.9144, 0.1497], ["O", "2a", 0.1798, 0.5677, 0.242], ["O", "2a", 0.3367, 0.1943, 0.3835], ["N", "2a", 0.1204, 0.2655, 0.5795]], "relaxed_in": "r²SCAN+rVV10", "before_relaxation": {"source": "a measured one from the Crystallography Open Database", "space_group": "P2_1", "cell": {"a": 6.399, "b": 11.401, "c": 8.532, "beta": 91.28}, "sites": [["C", "2a", 0.0277, 0, 0.127], ["C", "2a", 0.0284, 0.8584, 0.3595], ["C", "2a", 0.0291, 0.323, 0.3065], ["C", "2a", 0.0454, 0.9425, 0.633], ["C", "2a", 0.1024, 0.4335, 0.7533], ["C", "2a", 0.1363, 0.5263, 0.3764], ["C", "2a", 0.162, 0.9222, 0.482], ["C", "2a", 0.1735, 0.2641, 0.4243], ["C", "2a", 0.2373, 0.3355, 0.8324], ["C", "2a", 0.2391, 0.5204, 0.6708], ["C", "2a", 0.2516, 0.5567, 0.5226], ["C", "2a", 0.2895, 0.2533, 0.6971], ["C", "2a", 0.4283, 0.3723, 0.9291], ["C", "2a", 0.465, 0.7679, 0.9903], ["H", "2a", 0.0639, 0.5415, 0.9443], ["H", "2a", 0.0909, 0.773, 0.7146], ["H", "2a", 0.1016, 0.334, 0.2089], ["H", "2a", 0.1105, 0.9453, 0.0696], ["H", "2a", 0.1178, 0.0548, 0.1808], ["H", "2a", 0.1224, 0.8108, 0.2965], ["H", "2a", 0.1457, 0.292, 0.9023], ["H", "2a", 0.1461, 0.9738, 0.7105], ["H", "2a", 0.2054, 0.9972, 0.44], ["H", "2a", 0.2822, 0.172, 0.7298], ["H", "2a", 0.2869, 0.8765, 0.5049], ["H", "2a", 0.3359, 0.5566, 0.7378], ["H", "2a", 0.3468, 0.7949, 0.9291], ["H", "2a", 0.3546, 0.613, 0.5085], ["H", "2a", 0.3867, 0.4284, 0.008], ["H", "2a", 0.4189, 0.7135, 0.0682], ["H", "2a", 0.4284, 0.2691, 0.6591], ["H", "2a", 0.4378, 0.2297, 0.0769], ["H", "2a", 0.4729, 0.9107, 0.1385], ["O", "2a", 0.1929, 0.5717, 0.2566], ["O", "2a", 0.3253, 0.2068, 0.3833], ["N", "2a", 0.1297, 0.279, 0.5758]]}}, "values": {"formation_energy_eV_per_atom": -0.189, "energy_above_hull_meV_per_atom": 138, "cohesive_energy_eV_per_atom": 4.71, "band_gap_eV": 3.24, "gap_is_direct": false, "least_direct_gap_eV": 3.26, "density_g_per_cm3": 1.35, "volume_Å3_per_atom": 7.99, "magnetic_order": "none", "covalent_groups_of_non_metals_per_formula_unit": {"C14H19NO2": 1}, "dimensions_of_bonding": 0, "is_polar": true, "nearest_neighbours_Å": {"C–H": 1.09, "C–O": 1.23, "C–C": 1.35, "C–N": 1.35}, "neighbours": {"C1 and C14": "3 H at 1.09 Å and 1 C at 1.53 Å", "C2": "1 H at 1.10 Å, 1 N at 1.48 Å and 2 C at 1.52 and 1.54 Å", "C3, C7 and C13": "2 H at 1.09 to 1.10 Å (107 to 108° apart) and 2 C at 1.51 to 1.53 Å (C–C–C 112 to 113°)", "C4 and C9": "1 H at 1.09 to 1.10 Å and 3 C at 1.52 to 1.56 Å", "C5": "4 C at 1.50 to 1.56 Å", "C6": "1 O at 1.23 Å and 2 C at 1.47 and 1.52 Å", "C8": "1 O at 1.24 Å, 1 N at 1.35 Å and 1 C at 1.51 Å", "C10 and C11": "1 H at 1.09 Å and 2 C at 1.35 to 1.50 Å (C–C–C 134°)", "C12": "2 H at 1.09 Å (107° apart), 1 N at 1.47 Å and 1 C at 1.53 Å (N–C–C 104°)", "H1, H2, H3, H4, H5, H6, H7, H8, H9, H10, H11, H12, H13, H14, H15, H16, H17, H18 and H19": "1 C at 1.09 to 1.10 Å", "O1 and O2": "1 C at 1.23 to 1.24 Å", "N": "3 C (1 at 1.35, 1 at 1.47 and 1 at 1.48 Å)"}, "lowest_mixture_of_other_formulas": [{"formula": "CH4", "space_group": "I-43m", "share_of_atoms": 0.417, "formation_energy_eV_per_atom": -0.258, "structure_is_from": "the Materials Project"}, {"formula": "C", "share_of_atoms": 0.306}, {"formula": "NH3·H2O", "space_group": "Pbca", "share_of_atoms": 0.194, "formation_energy_eV_per_atom": -0.675}, {"formula": "H2O", "space_group": "R-3", "share_of_atoms": 0.083, "formation_energy_eV_per_atom": -1.067, "structure_is_from": "the Materials Project"}], "energy_above_that_mixture_meV_per_atom": 138}, "measured": ["Measured at an unlisted temperature: a = 6.399 Å, b = 11.401 Å, c = 8.532 Å and β = 91.28° (Li et al., Organic letters, 2017; COD 1545575). The relaxed volume is 7.6% smaller. In the measured cell, the relaxed fractional coordinates put every atom but H within 0.16 Å of its measured place, and every H within 0.31 Å. A measured place of H is often rough, above all where it was found with X-rays, which hardly see H and put it too near the atom that it is bonded to."], "notes_on_the_results": {"notes": ["DFT reaches this structure both by itself and after a learned potential has taken the relaxation's first steps. No distortion of lower symmetry was looked for, except any that an order of spins or orbitals brings, so the crystal may be unstable against one.", "Its volume ends 8% smaller than in the measured structure from which it began. The calculation leaves out thermal and zero-point expansion.", "The strongest bonds, judged by their lengths, form separate C₁₄H₁₉O₂N groups, and the shortest contact between those is H–H at 2.13 Å. Between atoms other than H it is C–N at 3.15 Å.", "No moments survive from a start with parallel spins.", "The band gap is indirect, from the zone-boundary point k = (0, 0, 0.5) to Γ. The least direct gap lies at a point near k = (0.06, 0, −0.24). Here k is in the reciprocal axes of the conventional cell."]}, "run_times": {"relaxation_and_ground_state": ["The learned potential PET-MAD, first guess at the structure, which DFT may not use (72 atoms): 50 s on 4 vCPUs (AMD EPYC).", "r²SCAN+rVV10 single point, 2 runs (72 atoms, 18 k-points, spin-polarised): 11 to 12 s each on 16 vCPUs (AMD EPYC).", "r²SCAN+rVV10 relaxation, 3 runs (72 atoms): from 15 s (72 k-points, 2 steps) to 46 s (18 k-points, 13 steps) on 16 vCPUs, summing to 81 s.", "r²SCAN+rVV10 single point with band energies, 2 runs (72 atoms, 16 k-points): 10 s (bands at 21 k-points) and 50 s (bands at 56 k-points) on 16 vCPUs.", "Together these used 47 vCPU-minutes."]}}